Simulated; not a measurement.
{"formula": "Ba3NiRu2O9", "space_group": "P-3m1", "property": "magnetic ground state among collinear orders", "method": {"name": "r²SCAN+U (U = 2.4 eV on Ni)", "program": "dft", "known_error": "On oxides and halides with a U in our tests, it told rightly whether a magnet has a net moment or is an antiferromagnet in 158 of 184, missed measured ordered moments by 0.3 μB on average, and gave an order to 10 of 11 that really have none. Its competing phases and elements may have used any of our builds. Put on one zero, their energies agreed within 0.13 meV per atom in nine of ten, but about one magnetic run in fifty ended in another state."}, "notes": ["The moments are spins alone, and a site's is that within a sphere whose radius is about 0.4 of its atom's shortest bond. That holds only a third to three quarters of a 4d or 5d ion's spin.", "A label such as O2 counts that element's sites, in the structure's order."], "caution": "Some of these results are doubtful; see the notes after them.", "values": {"magnetic_order": "antiferromagnetic", "kind_of_order_is_decided_in_this_method": true, "net_moment_μB_per_formula_unit": 0.0, "site_moments_μB": {"Ni": [1.73, -1.73], "Ru": [1.43, -1.43], "O2": [0.2, -0.2]}, "list_of_orders": [{"order": "the ground state's order (spins opposed in none of the Ni–Ru pairs at 4.00 Å and all of the Ru–Ru pairs at 4.08 Å)", "energy_meV_per_magnetic_atom": -62}, {"order": "spins opposed in half of the Ni–Ru pairs at 4.00 Å and all of the Ru–Ru pairs at 4.08 Å", "energy_meV_per_magnetic_atom": -46}, {"order": "spins opposed in 1/3 of the Ni–Ru pairs at 4.00 Å and 2/3 of the Ru–Ru pairs at 4.08 Å", "energy_meV_per_magnetic_atom": -36}, {"order": "spins opposed in all of the Ni–Ru pairs at 4.00 Å and all of the Ru–Ru pairs at 4.08 Å", "energy_meV_per_magnetic_atom": -13.8}, {"order": "parallel spins", "energy_meV_per_magnetic_atom": 0}, {"order": "Ni opposed to Ru (spins opposed in all of the Ni–Ru pairs at 4.00 Å and none of the Ru–Ru pairs at 4.08 Å)", "energy_meV_per_magnetic_atom": 62}]}, "structure": {"cell": {"a": 5.678, "c": 6.966}, "sites": [["Ba", "1a", 0, 0, 0], ["Ba", "2d", "1/3", "2/3", 0.3369], ["Ni", "1b", 0, 0, 0.5], ["Ru", "2d", "1/3", "2/3", 0.83], ["O", "3e", 0.5, 0, 0], ["O", "6i", 0.1726, 0.8274, 0.6749]], "relaxed_in": "r²SCAN+U (U = 2.4 eV on Ni)", "starting_structure": "a calculated one from the Alexandria database"}, "ground_state": {"method": "r²SCAN+U", "program": "dft", "energy_above_hull_meV_per_atom": 11}, "notes_on_the_results": {"notes": ["By their coarse meshes of k-points, the list's energies can be several meV off.", "The crystal lies 11 meV per atom above another structure of this formula, one from the Materials Project in space group P6_3/mmc.", "Spins are parallel out to 4.00 Å, and opposed in all of the Ru–Ru pairs at 4.04 Å and in none at 5.65 Å. The spins form (001) layers 2.4 Å apart, three up and three down. The pairs that O bridges at over 140° are Ni–O–Ru at 4.00 Å (179°), all parallel; and Ru–O–Ru at 4.04 Å (180°), all opposed.", "This is the lowest state found from 11 collinear starts. The list's distances and energies, per Ni or Ru atom, are from rougher runs with fewer k-points, on the structure relaxed from parallel spins. With the two compared states relaxed and with the full k-points, this state lies 68 meV per Ni or Ru atom below parallel spins. The list leaves out further states, from −23 up.", "The crystal has moments on Ru, which has no U, and in our tests on such compounds the gap in r²SCAN+U was typically a third of HSE06's.", "The ground state leaves out spin–orbit coupling, which is strong on Ru, and can change or remove the moments, and with them the order and any gap."]}}